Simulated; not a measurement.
{"formula": "CrNi6Rh2", "space_group": "C2/m", "property": "plasma frequency and Fermi velocity", "method": {"name": "r²SCAN", "program": "The DFT code and BoltzTraP2 26.3.1", "known_error": "In our tests on 28 metals, its plasma frequencies missed the measured ones by 13% in the median and were mostly too high, most of all in the magnets Fe and FeSn, at 1.7 and 2.6 times the measured."}, "notes": ["BoltzTraP2 interpolated the bands from 11944 irreducible k-points. The sums over the Fermi surface are at 300 K, without spin–orbit coupling. The plasma frequency is Drude's, unscreened. All electrons are taken to have one mean free path λ, which isn't calculated. Correlations that make electrons heavier are left out.", "These are the figures of the magnetic order that is given, and can change much with that order.", "The remaining notes are on the crystal's structure and ground state.", "r²SCAN puts the magnetic metals Cr, Fe and Co too low in energy beside many of their compounds, so one that has been made can seem unstable, most of all where that element is among its competing phases.", "A non-collinear magnetic order, of which none was calculated, may be lower.", "r²SCAN can give a metal moments that are too large, or that the real one lacks, and can choose the wrong order."], "caution": "The crystal's structure or ground state is in some doubt; see the notes after the results.", "structure": {"cell": {"a": 8.085, "b": 3.581, "c": 7.637, "beta": 108.89}, "sites": [["Cr", "2a", 0, 0, 0], ["Ni", "4i", -0.0003, 0, 0.6616], ["Ni", "4i", 0.3343, 0, 0.1154], ["Ni", "4i", 0.338, 0, 0.4489], ["Rh", "4i", 0.3315, 0, 0.7749]], "relaxed_in": "r²SCAN", "starting_structure": "a calculated one from the Alexandria database"}, "values": {"plasma_frequency_eV": 4.36, "rms_fermi_velocity_1e5_m_per_s": 2.65, "resistivity_times_mean_free_path_1e-16_ohm_m2": 7.96, "lowest_plasma_frequency_eV": 3.94, "highest_plasma_frequency_eV": 4.65, "resistivity_times_mean_free_path_along_best_axis_1e-16_ohm_m2": 7.47, "resistivity_times_mean_free_path_along_worst_axis_1e-16_ohm_m2": 8.59, "spin_polarisation_of_current_percent": -8}, "ground_state": {"method": "r²SCAN", "program": "dft", "energy_above_hull_meV_per_atom": 59, "magnetic_order": "ferrimagnetic", "kind_of_order_is_decided_in_this_method": false}, "notes_on_the_results": {"notes": ["The plasma frequency is 4.65 eV at 9° from [10−1], 4.47 at 5° from [101] and 3.94 along b, with a root mean square of 4.36.", "The resistivity times λ is 7.47 × 10⁻¹⁶ Ω m² at 18° from a, 7.91 at 18° from the normal to the ab plane and 8.59 along b, with a harmonic mean of 7.96.", "The mean plasma frequency is 2.95 eV for the majority spin and 3.21 eV for the minority spin, which add in squares. In these sums the two spins have 0.24 and 0.97 states per eV and atom, with root-mean-square velocities of 4.00 and 2.18 × 10⁵ m/s. With one relaxation time, the current's spin polarisation is 8%, in favour of the minority spin.", "The remaining notes are on the crystal's structure and ground state.", "The magnetic order is undecided, since the lowest states are too close to rank with confidence."]}, "run_times": {"this_property": ["r²SCAN single point with band energies, 47 runs (9 atoms, 960 k-points, spin-polarised): from 20 s (bands at 440 k-points) to 76 s (bands at 442 k-points) on 16 vCPUs, summing to 25 min.", "BoltzTraP2, band interpolation and Boltzmann transport, 3 runs (9 atoms, 19 bands): from 14 s (184 irreducible k-points) to 19 s (1,412 irreducible k-points) on 4 vCPUs (AMD EPYC), summing to 49 s.", "BoltzTraP2, band interpolation and Boltzmann transport, 2 runs (9 atoms, 19 bands): 72 s (3,958 irreducible k-points) and 6.9 min (11,944 irreducible k-points) on 32 vCPUs (AMD EPYC).", "Together these used 11 vCPU-hours."]}}